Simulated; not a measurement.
{"formula": "NpO2", "space_group": "Fm-3m", "property": "relaxed structure and formation energy", "method": {"name": "r²SCAN", "program": "dft", "known_error": "On compounds of Pa to Cm in our tests, with or without rVV10, it missed over 50 measured formation enthalpies by 0.07 to 0.08 eV per atom and 147 volumes by 2.2% on average."}, "notes": ["The values with spin–orbit coupling rest on a further run, with no atom moved and the spins started along c. All the others leave it out. With Pa to Cm we haven't tested the coupling's effect on the formation energy against measurement, and it can differ much between functionals and between programs.", "The hull is built from a list of measured and predicted phases of these elements, in the same method. Most of those were relaxed by a learned potential and then loosely by DFT, which in a few left the potential's cell as it was.", "In our tests the cohesive energies of Th to Cm missed by up to 1 eV per atom.", "The formation energy is relative to α-Np and O₂ molecules.", "Our list of phases has no other structure of this formula, so none was compared.", "A partly filled 5f shell has several states in r²SCAN, and a calculation can end in one that is up to 0.1 eV per atom above the lowest, with another gap and another ranking of the magnetic orders.", "The moments on neptunium are the spins alone, without the orbital moment, which opposes the spin and is usually as large or larger. The real moments on neptunium, and their order, may be quite different, or they may vanish.", "Neptunium has no stable isotope, so this crystal is radioactive.", "With spin–orbit coupling a gap in r²SCAN is usually too narrow, so it needn't be nearer the real one than the gap without.", "r²SCAN can choose the wrong magnetic order, or give one to a crystal that really has none."], "caution": "Some of these results are doubtful; see the notes after them.", "values": {"formation_energy_eV_per_atom": -3.689, "energy_above_hull_meV_per_atom": 0, "cohesive_energy_eV_per_atom": 7.04, "band_gap_eV": 0.71, "gap_is_direct": false, "least_direct_gap_eV": 0.92, "density_g_per_cm3": 11.17, "volume_Å3_per_atom": 13.34, "magnetic_order": "ferromagnetic", "kind_of_order_is_decided_in_this_method": true, "net_moment_μB_per_formula_unit": 3.0, "formation_energy_with_spin_orbit_eV_per_atom": -3.683, "band_gap_with_spin_orbit_eV": 0.6, "dimensions_of_bonding": 3, "is_polar": false, "nearest_neighbours_Å": {"Np–O": 2.35}, "neighbours": {"Np": "8 O at 2.35 Å [NpO₈ cube]", "O": "4 Np at 2.35 Å"}, "shortest_distances_of_other_pairs_Å": {"Np–Np": 3.84}, "lowest_mixture_of_other_formulas": [{"formula": "Np13O24", "space_group": "P1", "share_of_atoms": 0.726, "formation_energy_eV_per_atom": -3.628, "structure_is_by_analogy": true}, {"formula": "Np2O5", "space_group": "C2/c", "share_of_atoms": 0.275, "formation_energy_eV_per_atom": -3.315, "structure_is_from": "the Materials Project"}], "energy_above_that_mixture_meV_per_atom": -146}, "measured": ["Measured at an unlisted temperature: a = 5.434 Å (Wyckoff, Crystal Structures, volume 1, 1963; COD 9009025). The relaxed volume is 0.3% smaller.", "The measured enthalpy of formation is −3.726 eV per atom, at 298 K, taken here to be of the form with space group Fm-3m (quoted by Smith et al., The Journal of Chemical Thermodynamics, 2016).", "The measured optical gap is 2.85 ± 0.1 eV, at room temperature, by optical absorption, on an epitaxial film, taken here to be of the form with space group Fm-3m (McCleskey et al., Journal of Applied Physics, 2013).", "The measured valence of the f ion is 4.00, by Mössbauer spectroscopy (quoted by Nagao and Igarashi, arXiv:cond-mat/0506467, 2005).", "The measured effective moment of the f ion is about 2.95 μB (quoted by Nagao and Igarashi, arXiv:cond-mat/0506467, 2005).", "The measured bulk modulus is 200 GPa (quoted by Maldonado et al., arXiv:1603.06882, 2016).", "The measured melting point is 3070 ± 62 K, by laser heating and fast pyrometry (Böhler et al., Journal of Applied Physics, 2012).", "The measured heat capacity is 22.07 J/(K·mol of atoms), at 298.15 K, from low-temperature heat-capacity measurements (quoted by Beneš et al., The Journal of Chemical Thermodynamics, 2011).", "The measured standard entropy is 26.77 J/(K·mol of atoms), at 298 K (assessed by Konings et al., Journal of Physical and Chemical Reference Data, 2014).", "The measured mean linear thermal expansion is 9.5 × 10⁻⁶/K, from room temperature to 973 K, by x-ray diffraction (from the paper “X-ray study of the thermal expansion of neptunium dioxide (in Russian)”).", "A measured enthalpy of formation is usually for about 298 K, and from the elements in their standard states. It includes zero-point motion and the heat that the compound and its elements take up from 0 K, which a calculated formation energy leaves out.", "Measured on NpO2 (Fm-3m): band gap 2.85 eV (film, 295 K, optical absorption).", "Measured: density 11.11 g/cm³ (cubic).", "Measured: density 11.1 g/cm³ (fluorite).", "Measured: density 11138 kg/m³ (298 K).", "Measured: formation enthalpy -1074 kJ/mol (fluorite, 298 K, combustion calorimetry).", "Measured: formation enthalpy -256.7 kcal/mol (298 K, oxygen bomb calorimetry).", "Measured: volume 13.37 Å³/atom (diffraction)."], "structure": {"cell": {"a": 5.429}, "sites": [["Np", "4a", 0, 0, 0], ["O", "8c", 0.25, 0.25, 0.25]], "relaxed_in": "r²SCAN", "before_relaxation": {"source": "a measured one from the Crystallography Open Database", "space_group": "Fm-3m", "cell": {"a": 5.434}, "sites": [["Np", "4a", 0, 0, 0], ["O", "8c", 0.25, 0.25, 0.25]]}}, "notes_on_the_results": {"notes": ["A learned potential took the relaxation's first steps, and DFT finished it. Its relaxation looked for no distortion of lower symmetry, except any that an order of spins or orbitals brings. A separate calculation of its harmonic phonons, in the same method, gave an imaginary mode. That may mean that the crystal would distort at 0 K, but in a metal or a magnet it can also be only an error of that calculation. These values are for the structure as given.", "Through its 8 O, Np shares edges with 12 Np.", "The relaxed crystal is itself among the listed phases, one from the Materials Project, and the Materials Project or the COD lists a sample in its space group.", "The band gap is indirect, from X to L. Both edges of the gap belong to the majority spin. The least direct gap within one spin lies at L. r²SCAN puts the filled 5f levels of neptunium too high and the empty ones too low, so the real gap may be much wider than r²SCAN's, as it was by 1.5 to 2 eV in our tests of three dioxides."]}, "run_times": {"relaxation_and_ground_state": ["r²SCAN single point, 12 runs: from 3 s (3 atoms, 432 k-points, light settings) to 37 s (12 atoms, 128 k-points, spin-polarised, light settings) on 4 vCPUs (AMD EPYC), summing to 3.1 min.", "r²SCAN relaxation (3 atoms, 8×8×8 k-mesh, spin-polarised, 5 steps): 11 s on 4 vCPUs (AMD EPYC).", "r²SCAN relaxation, 2 runs (spin-polarised): 30 s (12 atoms, 256 k-points, 6 steps) and 31 s (6 atoms, 512 k-points, 8 steps) on 16 vCPUs (AMD EPYC).", "r²SCAN single point with band energies, 3 runs (3 atoms, spin-polarised): from 5 s (7×7×7 k-mesh, bands at 13 k-points) to 10 s (1,024 k-points, bands at 6 k-points) on 4 vCPUs (AMD EPYC), summing to 23 s.", "r²SCAN+SOC single point with band energies, 2 runs (3 atoms, 7×7×7 k-mesh): 20 s (bands at 13 k-points) and 39 s (with a search for the band edges over many further k-points) on 4 vCPUs (AMD EPYC).", "Together these used 35 vCPU-minutes."]}}